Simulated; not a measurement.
{"formula": "Fe2IrGa", "space_group": "P4/mmm", "property": "Bader charges", "method": {"name": "r²SCAN, with Bader's analysis of the density", "program": "our DFT code", "known_error": "In our tests on over 100 crystals, our DFT code's and VASP's mean charges of an element differed by 0.01 e in the median, and by about 0.3 e at most, in perchlorates, where our DFT code's match a calculation with all the electrons."}, "notes": ["A Bader charge is not an oxidation state: in a salt it's usually smaller, and in an alloy it also counts how the atoms share the space.", "Our own script averages the atoms' charges, and gives any maximum of the density on a bond between two like atoms of a non-metal or metalloid to those atoms.", "Electrons between the atoms, as in an electride, count as an atom's unless the density has a maximum there.", "The values leave out spin–orbit coupling.", "The remaining notes are on the crystal's structure and ground state.", "r²SCAN puts the magnetic metals Cr, Fe and Co too low in energy beside many of their compounds, so one that has been made can seem unstable, most of all where that element is among its competing phases.", "r²SCAN can give a metal moments that are too large, or that the real one lacks, and can choose the wrong order."], "caution": "The crystal's structure or ground state is in some doubt; see the notes after the results.", "values": {"mean_charges_e": {"Fe": 0.42, "Ir": -1.21, "Ga": 0.37}, "mean_basin_volumes_Å3": {"Fe": 10.9, "Ir": 19.1, "Ga": 11.7}}, "structure": {"cell": {"a": 3.67, "c": 3.907}, "sites": [["Fe", "2e", 0, 0.5, 0.5], ["Ir", "1a", 0, 0, 0], ["Ga", "1c", 0.5, 0.5, 0]], "relaxed_in": "r²SCAN", "starting_structure": "a calculated one from the Alexandria database"}, "ground_state": {"method": "r²SCAN", "program": "our DFT code", "energy_above_hull_meV_per_atom": 36, "magnetic_order": "ferromagnetic"}, "notes_on_the_results": {"notes": ["The remaining notes are on the crystal's structure and ground state.", "Another structure of this formula, one from OQMD in space group F-43m, lies 15 meV per atom below the crystal."]}, "run_times": {"this_property": ["Our DFT code, r²SCAN single point with Bader charges (4 atoms, 3,888 k-points, spin-polarised): 93 s on 4 vCPUs (Intel Xeon)."]}}